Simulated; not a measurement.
{"formula": "ZnSe3O9", "space_group": "Cc", "property": "electric field gradients and quadrupole couplings", "method": {"name": "r²SCAN", "program": "dft", "known_error": "In our tests on 74 crystals, 83 quadrupole couplings of various elements lay typically 10% from the measured ones, and within 25% four times in five, though small ones can be far off."}, "notes": ["The gradients are for atoms at rest. Vzz is the tensor's principal value of largest size. A coupling is the size of eQVzz/h, for the isotope's tabulated quadrupole moment Q (Stone, IAEA, INDC(NDS)-0833, 2021). A site's number counts its element's sites in the structure's order.", "The remaining notes are on the crystal's structure and ground state.", "The gap in r²SCAN is typically 20 to 30% too narrow, by our tests."], "caution": "Some of these results are doubtful; see the notes after them.", "structure": {"cell": {"a": 11.8, "b": 7.427, "c": 11.169, "beta": 125.86}, "sites": [["Zn", "4a", 0, 0.131, 0], ["Se", "4a", 0.1112, 0.1431, 0.8035], ["Se", "4a", 0.2026, 0.5134, 0.192], ["Se", "4a", 0.3049, 0.1736, 0.5891], ["O", "4a", -0.0058, 0.2165, 0.8272], ["O", "4a", 0.0272, -0.0055, 0.6709], ["O", "4a", 0.0686, 0.3637, 0.656], ["O", "4a", 0.1666, 0.3058, 0.1427], ["O", "4a", 0.1628, 0.0482, 0.5028], ["O", "4a", 0.2377, 0.4025, 0.569], ["O", "4a", 0.3356, 0.5486, 0.3611], ["O", "4a", 0.414, 0.1352, 0.7611], ["O", "4a", 0.3571, 0.1894, 0.4832]], "relaxed_in": "r²SCAN", "starting_structure": "a calculated one from the Alexandria database"}, "values": {"sites": {"Zn": {"Vzz_1e21_V_per_m2": -4.72, "asymmetry": 0.65, "Vzz_axis": "towards a neighbouring O", "isotope": "67Zn", "quadrupole_coupling_size_MHz": 13.9, "highest_NQR_line_MHz": 3.9}, "Se1": {"Vzz_1e21_V_per_m2": -37.7, "asymmetry": 0.85}, "Se2": {"Vzz_1e21_V_per_m2": 10.5, "asymmetry": 0.47}, "Se3": {"Vzz_1e21_V_per_m2": 15.0, "asymmetry": 0.54}, "O1": {"Vzz_1e21_V_per_m2": 13.4, "asymmetry": 0.61, "isotope": "17O", "quadrupole_coupling_size_MHz": 8.28, "highest_NQR_line_MHz": 2.34}, "O2": {"Vzz_1e21_V_per_m2": 13.6, "asymmetry": 0.51, "isotope": "17O", "quadrupole_coupling_size_MHz": 8.42, "highest_NQR_line_MHz": 2.42}, "O3": {"Vzz_1e21_V_per_m2": 17.2, "asymmetry": 0.46, "isotope": "17O", "quadrupole_coupling_size_MHz": 10.6, "highest_NQR_line_MHz": 3.07}, "O4": {"Vzz_1e21_V_per_m2": 19.0, "asymmetry": 0.04, "isotope": "17O", "quadrupole_coupling_size_MHz": 11.8, "highest_NQR_line_MHz": 3.53}, "O5": {"Vzz_1e21_V_per_m2": 17.5, "asymmetry": 0.32, "isotope": "17O", "quadrupole_coupling_size_MHz": 10.8, "highest_NQR_line_MHz": 3.19}, "O6": {"Vzz_1e21_V_per_m2": 16.7, "asymmetry": 0.94, "isotope": "17O", "quadrupole_coupling_size_MHz": 10.3, "highest_NQR_line_MHz": 2.76}, "O7": {"Vzz_1e21_V_per_m2": 18.6, "asymmetry": 0.08, "isotope": "17O", "quadrupole_coupling_size_MHz": 11.5, "highest_NQR_line_MHz": 3.45}, "O8": {"Vzz_1e21_V_per_m2": 18.7, "asymmetry": 0.12, "isotope": "17O", "quadrupole_coupling_size_MHz": 11.6, "highest_NQR_line_MHz": 3.46}, "O9": {"Vzz_1e21_V_per_m2": 18.3, "asymmetry": 0.18, "isotope": "17O", "quadrupole_coupling_size_MHz": 11.3, "highest_NQR_line_MHz": 3.37}}}, "ground_state": {"method": "r²SCAN", "program": "dft", "energy_above_hull_meV_per_atom": 70, "magnetic_order": "none"}, "notes_on_the_results": {"notes": ["Where the asymmetry is near 1, Vzz's sign and axis say little.", "The remaining notes are on the crystal's structure and ground state.", "The crystal's relaxation moved far from the starting structure."]}, "run_times": {"this_property": ["r²SCAN single point with electric field gradients (26 atoms, 96 k-points): 24 s on 16 vCPUs (AMD EPYC)."]}}